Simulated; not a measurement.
{"formula": "RaCmCl5", "space_group": "C2/c", "property": "electric field gradients and quadrupole couplings", "method": {"name": "r²SCAN+rVV10", "program": "dft", "known_error": "In our tests on 74 crystals, none a known magnet or with a U, 83 quadrupole couplings lay typically 10% from the measured ones, but small ones can be far off, and in four salts with nearly degenerate d orbitals Fe's Mössbauer splittings were mostly 1.6 to 3 times too large."}, "notes": ["The gradients are for atoms at rest. Vzz is the tensor's principal value of largest size. A coupling is the size of eQVzz/h, for the isotope's tabulated quadrupole moment Q (Stone, IAEA, INDC(NDS)-0833, 2021). A site's number counts its element's sites in the structure's order.", "Spin–orbit coupling is left out, which can move the gradients at and beside Cm. In our tests it moved some heavy elements' by next to nothing, and Bi's in Bi₂Se₃ by over half.", "We haven't compared a gradient at Ra with measurement, so the known error doesn't cover it.", "The gradients are those of the magnetic state, whose order, uneven filling of the orbitals or slight distortion can give a site a gradient or an asymmetry that the structure's symmetry forbids. Where it makes a site's atoms differ, the largest is given. An NQR line leaves out the hyperfine field of that order, which would split it.", "The remaining notes are on the crystal's structure and ground state.", "Nearly all the compounds of Cm and Ra from which the hull is built are copies of like elements' compounds, so a missing competing phase is likelier than usual.", "The gap of a halide in r²SCAN+rVV10 is typically 25 to 35% too narrow, by our tests.", "With spin–orbit coupling a gap in r²SCAN+rVV10 is usually too narrow, so it needn't be nearer the real one than the gap without.", "r²SCAN+rVV10 can choose the wrong magnetic order, or give one to a crystal that really has none."], "caution": "Some of these results are doubtful; see the notes after them.", "structure": {"cell": {"a": 5.585, "b": 19.519, "c": 6.916, "beta": 92.65}, "sites": [["Ra", "4e", 0, 0.1714, 0.25], ["Cm", "4e", 0, 0.4229, 0.25], ["Cl", "4e", 0, 0.8721, 0.25], ["Cl", "8f", 0.0084, 0.3119, 0.9969], ["Cl", "8f", 0.2453, 0.4688, 0.5953]], "relaxed_in": "r²SCAN+rVV10", "starting_structure": "a guess, made by putting other elements into another crystal's structure, with its cell estimated from like compounds, by learned potentials and a fit to DFT's volumes"}, "values": {"sites": {"Ra": {"Vzz_1e21_V_per_m2": 8.21, "asymmetry": 0.61}, "Cm": {"Vzz_1e21_V_per_m2": null}, "Cl1": {"Vzz_1e21_V_per_m2": 6.31, "asymmetry": 0.6, "Vzz_axis": "along a", "isotope": "35Cl", "quadrupole_coupling_size_MHz": 12.5, "highest_NQR_line_MHz": 6.6}, "Cl2": {"Vzz_1e21_V_per_m2": 2.97, "asymmetry": 0.76, "Vzz_axis": "at 13° to its shortest bond (to Cm)", "isotope": "35Cl", "quadrupole_coupling_size_MHz": 5.87, "highest_NQR_line_MHz": 3.2}, "Cl3": {"Vzz_1e21_V_per_m2": -5.41, "asymmetry": 0.71, "Vzz_axis": "at 77° to its shortest bond (to Cm)", "isotope": "35Cl", "quadrupole_coupling_size_MHz": 10.7, "highest_NQR_line_MHz": 5.78}}}, "ground_state": {"method": "r²SCAN+rVV10", "program": "dft", "energy_above_hull_meV_per_atom": 0, "magnetic_order": "ferromagnetic", "kind_of_order_is_decided_in_this_method": false}, "notes_on_the_results": {"notes": ["In 10²¹ V/m², Vzz comes out as +19.4 (asymmetry 0.98) at Cm. That isn't given as a value, since the f shell may be partly filled, and this calculation can't be relied on for which of its orbitals are filled.", "By Löwdin's projections, Cl1's p orbital along the axis of Vzz holds 1.75 electrons, and the two across it 1.86 each on average; Cl2's p orbital along the axis of Vzz holds 1.78 electrons, and the two across it 1.83 each on average; Cl3's p orbital along the axis of Vzz holds 1.87 electrons, and the two across it 1.77 each on average. These counts move charge from anions to cations, so they compare only between sites with like neighbours, and to about 0.03 electron. In our tests an imbalance of under 0.2 electron followed the gradient poorly.", "Where the asymmetry is near 1, Vzz's sign and axis say little.", "The remaining notes are on the crystal's structure and ground state.", "The magnetic order is undecided, since the lowest states are too close to rank with confidence.", "The gap depends on the order: in r²SCAN+rVV10 and on the same k-points, another state, with opposed spins and no net moment, has a gap that is 0.11 eV wider."]}, "run_times": {"this_property": ["r²SCAN+rVV10 single point with electric field gradients (14 atoms, 144 k-points, spin-polarised): 61 s on 16 vCPUs (Intel Xeon).", "r²SCAN+rVV10 single point (14 atoms, 144 k-points, spin-polarised): 92 s on 16 vCPUs (Intel Xeon).", "Together these used 41 vCPU-minutes."]}}